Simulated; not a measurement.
{"formula": "MgCoP", "space_group": "Pnma", "property": "altermagnetism and spin splitting", "method": {"name": "r²SCAN", "program": "The DFT code and BoltzTraP2 26.3.1", "known_error": "Its classing of a given order agreed with a second analysis for all 137 antiferromagnets in our tests, and r²SCAN overstated the largest splitting by 40% in the one metal that we set against photoemission (Yang et al., arXiv:2405.12575)."}, "notes": ["The remaining notes are on the crystal's structure and ground state.", "r²SCAN puts the magnetic metals Cr, Fe and Co too low in energy beside many of their compounds, so one that has been made can seem unstable, most of all where that element is among its competing phases.", "r²SCAN can give a metal moments that are too large, or that the real one lacks, and can choose the wrong order."], "structure": {"cell": {"a": 6.211, "b": 3.77, "c": 6.654}, "sites": [["Mg", "4c", 0.0074, 0.25, 0.1796], ["Co", "4c", 0.1477, 0.25, 0.5591], ["P", "4c", 0.2904, 0.25, 0.881]], "relaxed_in": "r²SCAN", "starting_structure": "a calculated one from the Open Quantum Materials Database"}, "values": {"is_altermagnet": true, "largest_spin_moment_within_a_sphere_μB": 0.53, "wave_type": "d", "mean_splitting_in_the_top_1_eV_of_filled_states_eV": 0.06, "mean_splitting_in_the_bottom_1_eV_of_empty_states_eV": 0.053, "largest_splitting_in_those_filled_states_eV": 0.402, "largest_spin_polarisation_of_a_current_percent": 5, "is_clearly_below_other_sorts_of_order": false, "best_other_order_less_best_altermagnet_meV_per_magnetic_atom": 3.0}, "ground_state": {"method": "r²SCAN", "program": "dft", "energy_above_hull_meV_per_atom": 53, "magnetic_order": "antiferromagnetic"}, "notes_on_the_results": {"notes": ["In the calculated order, spins are parallel out to 3.77 Å, and opposed in all of the Co–Co pairs at 4.01 Å and in all at 4.03 Å. The real crystal's pattern can be another.", "It is an altermagnet, of d-wave type. No translation or inversion takes one spin's atoms to the other's, but a twofold screw rotation does. So the two spins' bands are split, with a sign that changes across two surfaces through Γ. Of the orders that were searched, the best that isn't an altermagnet lies 4.6 meV per Co higher. That compares the best order of each sort on the structure and k-points of the search's rougher runs, and so leaves out what each gains by relaxing. An order that alternates from cell to cell is no altermagnet. For each of the 7 distinct ways to double the cell, the one that is most like this order was also run, with no atom moved from this order's own relaxed structure. The lowest of those, which alternates across the (001) planes, lies within 4 meV per Co of it, which is too close to rank. The energy that is given for the best other order counts the lowest of the doubled cells too.", "The splittings leave out spin–orbit coupling, and are between each band and the same band of the other spin at its k-point. A mean splitting is over a mesh of 1,009 k-points that is skewed to keep off the planes where symmetry allows no splitting. The largest splitting found in the top 1 eV of the filled states is 0.40 eV, between −0.04 and +0.36 eV from the Fermi level, at a point near k = (0.33, 0.25, 0.26). Bands are paired in order of energy, which understates a splitting where they cross. By BoltzTraP2, at 300 K and with one relaxation time for both spins, a current is polarised by up to 5%, one way roughly along [2 0 3] and the other way roughly along [2 0 −3]. Here k is in the reciprocal axes of the conventional cell."]}, "run_times": {"this_property": ["r²SCAN single point with band energies (12 atoms, 600 k-points, bands at 504 k-points, spin-polarised): 39 s on 16 vCPUs (AMD EPYC).", "BoltzTraP2, band interpolation and Boltzmann transport for one spin (12 atoms, 8 bands, 371 irreducible k-points): 4 s on 16 vCPUs (AMD EPYC).", "r²SCAN single point, 12 runs (spin-polarised): from 14 s (12 atoms, 256 k-points) to 37 s (24 atoms, 128 k-points) on 16 vCPUs (AMD EPYC), summing to 5.1 min.", "Together these used 93 vCPU-minutes."]}}